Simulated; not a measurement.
{"formula": "Cu3PSe4", "space_group": "P-43m", "property": "optical response and colour of a metal", "method": {"name": "r²SCAN", "program": "dft", "known_error": "In our tests on 21 metals, its reflectance near 633 nm missed the measured one by 4 percentage points in the median, but by 19 to 28 in copper, TiN and AuAl₂, and in an earlier test by 38 in VN."}, "notes": ["The spectrum is that of independent particles, without local fields or spin–orbit coupling. The free electrons' damping isn't calculated, but taken as 0.1 eV. The transitions between bands are smeared by 0.1 eV, and their lifetimes, which would smooth peaks and dips, are left out.", "A reflectance is a flat surface's at normal incidence, and the colour is that of its mirror reflection in daylight. They and ε are means over polarisations. The film is free-standing and has that mean ε, and the sunlight is AM1.5G. The sphere is far smaller than the wavelength, and a value for a range is a mean over photon energy.", "r²SCAN puts the filled d bands of Cu too high, so any transitions from them begin too low, in a true metal by some tenths of an eV.", "The lowest plasmon is taken as the first energy at which ε₁ rises through zero with an ε₂ under 2, or under 5 if that zero is sharp. The strongest peak of energy loss can lie far higher. Over 8 eV ε₁ often grazes zero, so the plasmon can be many eV wide, and another zero could have counted. Its energy hasn't been tested against measurement.", "The remaining notes are on the crystal's structure and ground state.", "r²SCAN puts Cu's and Ag's filled d levels too high, so such a compound's gap is typically 0.6 to 1.1 eV too narrow, and can close."], "values": {"unscreened_plasma_energy_of_free_electrons_eV": 1.97, "lowest_plasmon_eV": 17.34, "interband_onset_eV": null, "reflectance_percent": {"450 nm": 34, "550 nm": 35, "633 nm": 34, "650 nm": 34}, "permittivity_at_633_nm": {"ε1": 10, "ε2": 8.0}, "interband_ε2": {"0.5 eV": 21, "0.75 eV": 14, "1 eV": 6.6, "1.25 eV": 3.8, "1.5 eV": 4.1, "2 eV": 8.4, "3 eV": 6.7, "5 eV": 6.8}, "colour_CIELAB": {"L*": 66, "a*": 0, "b*": 2, "C*": 2}, "sunlight_absorbed_by_an_opaque_piece_percent": 67, "daylight_through_a_10_nm_film_percent": 42, "absorption_of_a_small_sphere_in_water_um2_per_um3": {"400 to 700 nm": 14, "700 to 1350 nm": 6.3}, "mean_interband_ε2_from_800_to_2500_nm": 9.4}, "structure": {"cell": {"a": 5.474}, "sites": [["Cu", "3c", 0, 0.5, 0.5], ["P", "1a", 0, 0, 0], ["Se", "4e", 0.2454, 0.2454, 0.2454]], "relaxed_in": "r²SCAN", "starting_structure": "a calculated one from the Open Quantum Materials Database"}, "ground_state": {"method": "r²SCAN", "program": "dft", "energy_above_hull_meV_per_atom": 35, "magnetic_order": "none"}, "notes_on_the_results": {"notes": ["The mean ε₁ first rises through zero at 0.38 eV, but with an ε₂ of 19 that is too damped to count as a plasmon. The lowest zero that is sharp, or has little loss, is the plasmon at 17.34 eV.", "Up to 8 eV, the mean ε₂ of the transitions between bands has local peaks of 23 at 0.6 eV, 9.7 at 2.2 eV and 7.9 at 5.7 eV. It is already over 1 at 0.3 eV, the lowest energy that is looked at, so no onset is given. A clear window, in which it stays under 1 just above the plasmon, is looked for only where the plasmon lies under 5 eV.", "Between 0.5 and 5 eV, a small sphere of it in water absorbs with its most prominent peak at 4.04 eV, where its cross-section for each volume is 31 μm² per μm³ and ε is 3.2 + 5.2i. The sphere's plasmon needs ε₁ near −3.5 and a small ε₂.", "The remaining notes are on the crystal's structure and ground state.", "The crystal lies 35 meV per atom above another structure of this formula, a measured one (COD 1531879) in space group Pmn2_1."]}, "run_times": {"this_property": ["r²SCAN single point with independent-particle optics (8 atoms, 500 k-points, 48 empty bands): 3.8 min on 4 vCPUs (AMD EPYC)."]}}